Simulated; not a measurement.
{"film": "amorphous InGaZnO₄", "guest": "Sn", "charge": "+4", "method": "Plane-wave PAW DFT in our DFT code, at Γ, in fixed periodic cells with one added atom of the guest. Many starts were proposed by a learned potential, and r²SCAN found every structure here, with a cutoff of 330 eV, coarse grids and a held total spin. Energies are single points at those structures, with a free spin and the program's search for lower electronic states, in r²SCAN, r²SCAN+rVV10 and PBEsol at 570 eV, and in HSE06 and DD-PBE0 at 510 eV. (The cutoffs are smooth, and the program's warnings quote their upper ends, 10% higher.) Another method may prefer another site, spin or path than r²SCAN's. DD-PBE0 is PBE0 with 1/ε∞ of exact exchange, here 0.25. A full shell with a wide gap was tested for a magnetic state only in r²SCAN. There is no spin–orbit coupling, and no thermal or zero-point term. A cell's highest filled and lowest empty Kohn–Sham levels are given where they lie at the guest, shifted for its images, which can put them outside the gap.", "cells": "The film is modelled by 6 periodic cells, with no surface, which were chosen from 8 for a low energy and a wide gap. First the learned potential PET-MAD-S 1.6 quenched them from the melt at a median rate of about 60 K/ps, with springs to keep hot anions from pairing. r²SCAN, in an earlier build of our DFT code, then aged each by keeping whichever of over 100 local disturbances lowered it, and r²SCAN+rVV10 relaxed it to zero stress. This record uses 3 of them.", "check_against_measurements": "This film and charge haven't been checked. In the method's main check, which it missed, singly charged ions' barriers in SiO₂ and As₂Se₃ were about a quarter too low. Six looser comparisons were from 56% too low to 31% too high, and four disputed or doubtful measurements were missed by factors of 2 to 9.", "known_errors": "Cells' barriers scatter by a median 21% of their mean. A missed chain leaves a barrier too high, and a missed site too low. Searched twice as hard from another seed, 11 barriers under 2.8 eV moved by a mean of 7% (37% at worst). Higher ones are usually too high: 11 moved by a mean of 12% (39% at worst), mostly downwards. The RPA, at r²SCAN's structures, differed from 113 full shells' barriers by a mean of 4%, and VASP's r²SCAN from 14 barriers by 1%. In cells four times as large, 9 barriers at charge +1 moved by a mean of 1.4%, and 3 other saddles weren't found again. Real films have rarer and deeper traps, and other defects, than a few small cells do.", "film_alone": {"atoms_in_a_cell": {"Ga": 15, "In": 15, "O": 60, "Zn": 15}, "density_g_per_cm3": 6.12, "r²SCAN_permittivity_at_Γ_as_a_median_of_three_cells": {"static": 12.6, "optical": 3.97}, "gap_at_Γ_eV": {"r²SCAN": 1.51, "r²SCAN+rVV10": 1.47, "PBEsol": 0.96, "HSE06": 2.66, "DD-PBE0": 3.38}}, "definitions": "A cell's barrier is the highest top on the lowest chain of hops found that takes the guest from its lowest site to a site at least 10 Å away, and counts from the lowest site. The search, in r²SCAN, pulled the guest from the low sites in many directions, ran elastic bands between some of them, converged the saddles that mattered, and relaxed to both sides of each. The other methods were run only at the first site and r²SCAN's one or two highest tops, so they can miss their own highest. It's that atom's own barrier, with no field and no other defect. The charge is the whole cell's, and the barrier has no correction for its images. The film's strain energy is that of its atoms as they stand, with the guest taken away, over the untouched film. Its lasting change compares the last site with the first, each emptied and relaxed. Two of the film's atoms count as bonded up to 0.33 Å over their covalent radii's sum, unless both are Si, Ge, B or P and they share two or more N, O or C neighbours. A bond is listed as broken or made only if their distance also changes by over 0.5 Å, and a metal's contacts with metals, Si or Ge aren't listed.", "this_charge's_mean_energy_over_the_stablest_at_mid-gap_eV": {"r²SCAN": 0.0, "HSE06": 0.0}, "mean_barrier_eV": {"r²SCAN": 3.48, "r²SCAN+rVV10": 3.46, "PBEsol": 3.25, "HSE06": 3.61, "DD-PBE0": 3.62}, "methods_spread_percent_of_r²SCAN's": 11, "methods_agree_on_the_cells'_order": true, "rates": {"about": "log₁₀ of the rate a second of such a move, from each method's mean barrier, with an assumed prefactor of 10¹³ a second, no field, and the film and the charge unchanged. An error of 0.2 eV is 1.5 powers of ten at 400 °C.", "100 °C": {"r²SCAN": -34.0, "r²SCAN+rVV10": -33.7, "PBEsol": -30.9, "HSE06": -35.8, "DD-PBE0": -35.9, "r²SCAN's_slowest_and_fastest_cells": [-36.9, -29.8]}, "400 °C": {"r²SCAN": -13.1, "r²SCAN+rVV10": -12.9, "PBEsol": -11.3, "HSE06": -14.0, "DD-PBE0": -14.1, "r²SCAN's_slowest_and_fastest_cells": [-14.6, -10.7]}}, "by_cell": {"cell 1": {"search": "5 paths that a learned potential proposed, 319 pulls and 16 bands met 256 sites and 51 converged saddles, in 18,089 force calls, of which the last 920 gained little or nothing.", "barrier_eV": {"r²SCAN": 3.17, "r²SCAN+rVV10": 3.17, "PBEsol": 2.99, "HSE06": 3.31, "DD-PBE0": 3.32}, "r²SCAN": {"lowest_site": {"film's_bonds_changed": {"broken": {"Ga–O": 5, "In–O": 5, "Zn–O": 8}, "made": {"Ga–O": 5, "In–O": 6, "Zn–O": 7}}, "neighbours_Å": "O 1.96, O 2.00, O 2.00, O 2.10, O 2.17", "guest's_Bader_charge_e": 2.51, "cell's_moment_μB": 0, "film's_strain_energy_eV": 7.47, "atoms_within_3.6_Å_of_the_guest_xyz": "O 0.33 -1.78 -0.77; O 1.36 1.47 -0.02; O -1.88 0.02 0.67; O 1.32 -0.53 1.54; O -0.63 1.18 -1.71; Ga 0.89 2.40 -1.48; Zn 0.05 -3.12 0.72; O -1.01 2.48 1.86; In 2.44 1.37 1.76; Zn -3.15 -0.30 -1.03; Ga -2.34 -1.06 2.17; Zn 2.75 -1.78 0.85; O -2.01 -1.32 -2.40; O -1.53 -2.65 1.54; Ga -0.40 -2.40 -2.42; Zn 0.78 -0.33 3.48; O 1.53 0.02 -3.25"}, "highest_top": {"distance_from_the_lowest_site_Å": 1.3, "film's_bonds_changed_since_then": {"broken": {"Ga–O": 3, "In–O": 6, "Zn–O": 6}, "made": {"Ga–O": 2, "In–O": 4, "Zn–O": 5}}, "neighbours_Å": "O 1.95, O 2.00, O 2.07, O 2.10, O 2.36", "guest's_Bader_charge_e": 2.51, "cell's_moment_μB": 0, "film's_strain_energy_eV": 9.48, "atoms_within_3.6_Å_of_the_guest_xyz": "O 1.85 -0.16 0.58; O -1.82 0.55 -0.61; O 0.48 -0.67 -1.90; O -1.01 -0.40 1.80; O 1.17 1.74 -1.08; O -1.60 -2.13 -0.10; Ga -2.60 -0.58 0.67; O -0.77 2.74 0.74; Ga 0.56 1.11 -2.67; Zn 1.94 0.48 2.53; In 3.09 0.66 -0.95; O 1.55 -3.02 0.78; O 1.28 2.23 2.47; Zn -0.29 -3.58 0.09"}, "hops": [{"top_eV": 3.17, "neighbours_at_the_top_Å": "O 1.95, O 2.00, O 2.07, O 2.10, O 2.36", "next_site_eV": 0.83, "neighbours_there_Å": "O 1.94, O 2.00, O 2.03, O 2.04, O 2.09", "guest_moves_Å": 2.7, "film's_largest_move_Å": 3.3, "lesser_sites_passed": 7}, {"top_eV": 2.61, "neighbours_at_the_top_Å": "O 1.98, O 1.99, O 2.03, O 2.04, O 2.11", "next_site_eV": 0.55, "neighbours_there_Å": "O 1.99, O 1.99, O 2.00, O 2.06, O 2.09", "guest_moves_Å": 3.9, "film's_largest_move_Å": 3.4, "lesser_sites_passed": 9}, {"top_eV": 3.14, "neighbours_at_the_top_Å": "O 1.93, O 2.00, O 2.01, O 2.09, O 2.10", "next_site_eV": 2.01, "neighbours_there_Å": "O 1.96, O 2.01, O 2.01, O 2.02, O 2.07", "guest_moves_Å": 3.0, "film's_largest_move_Å": 2.5, "lesser_sites_passed": 4}, {"top_eV": 2.96, "top_is": "the highest point of a pull or a band, as no saddle converged", "neighbours_at_the_top_Å": "O 1.99, O 1.99, O 2.00, O 2.07, O 2.26", "next_site_eV": 1.59, "neighbours_there_Å": "O 2.00, O 2.01, O 2.02, O 2.04, O 2.08, O 2.64", "guest_moves_Å": 0.2, "film's_largest_move_Å": 1.4, "lesser_sites_passed": 1}, {"top_eV": 2.7, "neighbours_at_the_top_Å": "O 2.02, O 2.02, O 2.02, O 2.04, O 2.22, O 2.23", "next_site_eV": 2.01, "neighbours_there_Å": "O 1.99, O 2.01, O 2.02, O 2.03, O 2.09", "guest_moves_Å": 0.2, "film's_largest_move_Å": 1.5, "lesser_sites_passed": 2}, {"top_eV": 2.66, "neighbours_at_the_top_Å": "O 1.97, O 1.98, O 2.00, O 2.01, O 2.11", "next_site_eV": 2.18, "neighbours_there_Å": "O 2.00, O 2.01, O 2.05, O 2.06, O 2.08", "guest_moves_Å": 1.9, "film's_largest_move_Å": 1.9, "lesser_sites_passed": 4}], "film's_bonds_changed_at_the_end": {"broken": {"Ga–O": 5, "In–O": 9, "Zn–O": 11}, "made": {"Ga–O": 5, "In–O": 8, "Zn–O": 11}}, "lasting_change_in_the_film_eV": -2.91}}, "cell 2": {"search": "5 paths that a learned potential proposed, 348 pulls and 20 bands met 278 sites and 37 converged saddles, in 21,044 force calls, of which the last 2,656 gained little or nothing.", "barrier_eV": {"r²SCAN": 3.57, "r²SCAN+rVV10": 3.54, "PBEsol": 3.32, "HSE06": 3.76, "DD-PBE0": 3.76}, "r²SCAN": {"lowest_site": {"film's_bonds_changed": {"broken": {"Ga–O": 3, "In–O": 9, "Zn–O": 6}, "made": {"Ga–O": 3, "In–O": 12, "Zn–O": 4}}, "neighbours_Å": "O 1.97, O 1.98, O 2.02, O 2.05, O 2.07", "guest's_Bader_charge_e": 2.53, "cell's_moment_μB": 0, "film's_strain_energy_eV": 6.91, "atoms_within_3.6_Å_of_the_guest_xyz": "O -1.84 0.12 0.71; O 0.73 1.65 -0.81; O 0.68 0.71 1.76; O 1.01 -1.76 0.26; O -0.82 -0.68 -1.77; Ga -2.67 -0.52 -1.16; Ga 2.64 -1.29 -0.52; O 2.12 -0.46 -2.08; Ga 1.85 1.34 -2.22; O -0.89 -1.62 2.73; Zn -0.14 -2.43 -2.22; Zn -0.27 0.04 3.30; Zn -0.31 3.27 -0.52; Ga -2.46 -1.50 1.69; O -2.63 -2.12 -0.03; O -2.89 1.31 -1.37; O 3.43 -0.10 0.58; In 2.61 1.31 1.89"}, "highest_top": {"distance_from_the_lowest_site_Å": 2.5, "film's_bonds_changed_since_then": {"broken": {"Ga–O": 5, "In–O": 10, "Zn–O": 5}, "made": {"Ga–O": 2, "In–O": 12, "Zn–O": 5}}, "neighbours_Å": "O 1.96, O 1.97, O 2.07, O 2.12, O 2.19", "guest's_Bader_charge_e": 2.52, "cell's_moment_μB": 0, "film's_strain_energy_eV": 9.25, "atoms_within_3.6_Å_of_the_guest_xyz": "O 0.93 -1.57 0.71; O -0.11 1.96 0.20; O -1.89 -0.74 0.41; O -0.34 -1.27 -1.66; O 1.77 0.33 -1.24; O -0.64 0.42 2.62; In -0.52 -2.83 -0.09; Ga 1.22 -0.94 -2.53; Zn -2.35 0.60 1.80; In 1.28 2.46 -1.38; O 2.87 0.73 1.16; O -0.33 1.88 -2.60; Ga -1.02 3.08 1.35; O -3.07 0.77 -1.62"}, "hops": [{"top_eV": 3.57, "neighbours_at_the_top_Å": "O 1.96, O 1.97, O 2.07, O 2.12, O 2.19", "next_site_eV": 2.15, "neighbours_there_Å": "O 1.96, O 2.01, O 2.02, O 2.05, O 2.12", "guest_moves_Å": 3.9, "film's_largest_move_Å": 3.0, "lesser_sites_passed": 5}, {"top_eV": 3.34, "neighbours_at_the_top_Å": "O 1.96, O 1.97, O 1.99, O 2.00, O 2.19", "next_site_eV": 0.84, "neighbours_there_Å": "O 1.98, O 1.99, O 2.05, O 2.07, O 2.10, O 2.27", "guest_moves_Å": 1.4, "film's_largest_move_Å": 2.9, "lesser_sites_passed": 6}, {"top_eV": 3.5, "neighbours_at_the_top_Å": "O 1.89, O 1.95, O 1.97, O 2.12", "next_site_eV": 0.57, "neighbours_there_Å": "O 2.04, O 2.04, O 2.07, O 2.10, O 2.17, O 2.22", "guest_moves_Å": 5.2, "film's_largest_move_Å": 4.3, "lesser_sites_passed": 10}, {"top_eV": 1.59, "neighbours_at_the_top_Å": "O 2.00, O 2.07, O 2.10, O 2.21, O 2.26, O 2.35", "next_site_eV": 0.11, "neighbours_there_Å": "O 1.99, O 1.99, O 2.10, O 2.14, O 2.15, O 2.30", "guest_moves_Å": 0.2, "film's_largest_move_Å": 3.0, "lesser_sites_passed": 3}, {"top_eV": 2.06, "top_is": "the highest point of a pull or a band, as no saddle converged", "neighbours_at_the_top_Å": "O 1.99, O 2.00, O 2.01, O 2.05", "next_site_eV": 0.47, "neighbours_there_Å": "O 2.00, O 2.00, O 2.11, O 2.13, O 2.16, O 2.26", "guest_moves_Å": 0.0, "film's_largest_move_Å": 0.9}, {"top_eV": 2.88, "top_is": "the highest point of a pull or a band, as no saddle converged", "neighbours_at_the_top_Å": "O 1.94, O 2.02, O 2.03, O 2.04, O 2.53", "next_site_eV": 2.61, "neighbours_there_Å": "O 2.01, O 2.02, O 2.04, O 2.07, O 2.21, O 2.65", "guest_moves_Å": 2.5, "film's_largest_move_Å": 4.0, "lesser_sites_passed": 1}], "film's_bonds_changed_at_the_end": {"broken": {"Ga–O": 3, "In–O": 12, "Zn–O": 10}, "made": {"Ga–O": 4, "In–O": 11, "Zn–O": 11}}, "lasting_change_in_the_film_eV": 1.04}}, "cell 3": {"search": "7 paths that a learned potential proposed, 1606 pulls and 57 bands met 845 sites and 145 converged saddles, in 79,569 force calls, of which the last 632 gained little or nothing. It had gone on from a lower site that was found after it first ended.", "barrier_eV": {"r²SCAN": 3.69, "r²SCAN+rVV10": 3.68, "PBEsol": 3.45, "HSE06": 3.75, "DD-PBE0": 3.77}, "r²SCAN": {"lowest_site": {"film's_bonds_changed": {"broken": {"Ga–O": 4, "Zn–O": 8}, "made": {"Ga–O": 2, "Zn–O": 5}}, "neighbours_Å": "O 2.02, O 2.05, O 2.05, O 2.10, O 2.12, O 2.17", "guest's_Bader_charge_e": 2.57, "cell's_moment_μB": 0, "film's_strain_energy_eV": 6.67, "atoms_within_3.6_Å_of_the_guest_xyz": "O -1.08 -0.98 1.40; O -1.08 1.72 0.27; O 1.68 0.42 1.10; O 1.10 0.64 -1.68; O -1.34 -0.51 -1.56; O 0.88 -1.90 -0.56; In 0.66 -1.30 -2.61; Zn 0.45 -1.86 2.36; Ga 0.01 3.24 0.21; In 3.02 1.36 -0.37; Zn -1.64 0.98 -2.89; Zn 2.89 -2.04 -0.11; Ga -2.94 2.01 -0.12; O 1.80 3.05 0.47"}, "highest_top": {"distance_from_the_lowest_site_Å": 2.5, "film's_bonds_changed_since_then": {"broken": {"Zn–O": 2}, "made": {"In–O": 1, "Zn–O": 2}}, "neighbours_Å": "O 2.00, O 2.04, O 2.06, O 2.08, O 2.09, O 2.25", "guest's_Bader_charge_e": 2.5, "cell's_moment_μB": 0, "film's_strain_energy_eV": 8.71, "atoms_within_3.6_Å_of_the_guest_xyz": "O -1.00 -1.39 -1.03; O 0.46 1.77 0.89; O 1.67 -0.06 -1.20; O -1.45 -0.03 1.50; O 1.18 -0.96 1.43; O -0.97 1.28 -1.57; Zn 0.69 -1.59 -2.00; In -2.84 -0.44 -0.02; In 0.39 0.59 2.82; Zn 2.22 2.11 -0.04; In 3.07 -1.00 0.33; Ga -0.81 3.14 0.57; Ga 0.21 2.60 -2.20"}, "hops": [{"top_eV": 3.69, "neighbours_at_the_top_Å": "O 2.00, O 2.04, O 2.06, O 2.08, O 2.09, O 2.25", "next_site_eV": 0.6, "neighbours_there_Å": "O 2.00, O 2.04, O 2.06, O 2.08, O 2.08, O 2.27", "guest_moves_Å": 2.4, "film's_largest_move_Å": 3.4, "lesser_sites_passed": 1}, {"top_eV": 3.45, "neighbours_at_the_top_Å": "O 1.96, O 1.98, O 2.05, O 2.08, O 2.13", "next_site_eV": 0.52, "neighbours_there_Å": "O 2.03, O 2.04, O 2.04, O 2.06, O 2.12, O 2.26", "guest_moves_Å": 5.0, "film's_largest_move_Å": 3.5, "lesser_sites_passed": 5}, {"top_eV": 3.41, "neighbours_at_the_top_Å": "O 1.95, O 1.97, O 2.00, O 2.21, O 2.55", "next_site_eV": 1.97, "neighbours_there_Å": "O 2.02, O 2.03, O 2.04, O 2.07, O 2.10, O 2.49", "guest_moves_Å": 2.9, "film's_largest_move_Å": 1.5, "lesser_sites_passed": 2}, {"top_eV": 2.97, "neighbours_at_the_top_Å": "O 2.03, O 2.04, O 2.08, O 2.13, O 2.22, O 2.59, O 2.60", "next_site_eV": 2.55, "neighbours_there_Å": "O 2.01, O 2.01, O 2.03, O 2.03, O 2.11", "guest_moves_Å": 1.9, "film's_largest_move_Å": 1.2, "lesser_sites_passed": 6}, {"top_eV": 3.59, "top_is": "a site with next to no barrier beside it", "neighbours_at_the_top_Å": "O 1.97, O 2.01, O 2.04, O 2.05, O 2.15", "next_site_eV": 2.61, "neighbours_there_Å": "O 1.98, O 1.99, O 2.03, O 2.05, O 2.12", "guest_moves_Å": 1.7, "film's_largest_move_Å": 1.4, "lesser_sites_passed": 5}, {"top_eV": 3.64, "neighbours_at_the_top_Å": "O 1.97, O 1.99, O 2.05, O 2.10, O 2.27, O 2.58", "next_site_eV": 3.11, "neighbours_there_Å": "O 1.96, O 1.97, O 2.01, O 2.09, O 2.15", "guest_moves_Å": 1.7, "film's_largest_move_Å": 1.8}], "film's_bonds_changed_at_the_end": {"broken": {"Ga–O": 4, "In–O": 7, "Zn–O": 10}, "made": {"Ga–O": 4, "In–O": 4, "Zn–O": 11}}, "lasting_change_in_the_film_eV": 1.34}}}, "doubts": ["Some of these results are doubtful; see the notes after them."], "notes_on_the_results": {"doubts": ["The search in cell 1 was still finding lower chains or sites near its end.", "In cell 2 the guest leaves the film damaged, so a lower way probably exists, which may be a collective one.", "In cell 3 the guest leaves the film damaged, so a lower way probably exists, which may be a collective one.", "The search in cell 3 was still finding lower chains or sites near its end."]}, "run_times": ["further relaxations at one charge, in r²SCAN at the searches' cutoff, in our DFT code, 3 runs (106 atoms): 1,450 to 1,687 s each on 8 vCPUs (AMD EPYC).", "a stretch of the search for hops, in r²SCAN at the searches' cutoff, in our DFT code, 12 runs (106 atoms): 269 to 7,652 s each on 8 vCPUs (AMD EPYC, Intel Xeon).", "searches for saddles and their ends with a learned potential, and not DFT, 8 runs (106 atoms): 377 to 889 s each on one shared H100.", "saddles from proposed paths, in r²SCAN at the searches' cutoff, in our DFT code, 3 runs (106 atoms): 2,692 to 5,849 s each on 8 vCPUs (AMD EPYC, Intel Xeon).", "a stretch of the search for hops, in r²SCAN at the searches' cutoff, in our DFT code, 7 runs (106 atoms): 5,379 to 7,949 s each on 16 vCPUs (AMD EPYC, Intel Xeon, Intel Xeon 6975P-C).", "single points in r²SCAN, with the search for lower states, in our DFT code, 13 runs (105 to 106 atoms): 122 to 891 s each on 8 vCPUs (AMD EPYC, AMD EPYC 9755, Intel Xeon, Intel Xeon 6975P-C).", "single points in r²SCAN, then r²SCAN+rVV10, then PBEsol, with the search for lower states, in our DFT code, 9 runs (106 atoms): 76 to 198 s each on 8 vCPUs (AMD EPYC, AMD EPYC 9755, Intel Xeon).", "single points in HSE06, then DD-PBE0, with the search for lower states, in our DFT code, 9 runs (106 atoms): 16 to 43 s each on one H100.", "relaxations of the film with the guest taken out, in r²SCAN at the searches' cutoff, in our DFT code, 4 runs (105 atoms): 158 to 959 s each on 4 vCPUs (AMD EPYC, AMD EPYC 9755, Intel Xeon).", "bands that could complete a lower chain, in r²SCAN at the searches' cutoff, in our DFT code, 4 runs (106 atoms): 42 to 61 s each on one H100.", "a stretch of the search for hops, in r²SCAN at the searches' cutoff, in our DFT code, 7 runs (106 atoms): 344 to 2,929 s each on one H100.", "saddles from proposed paths, in r²SCAN at the searches' cutoff, in our DFT code (106 atoms): 139 s on one H100."]}